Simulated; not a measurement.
{"formula": "CuMgCr4Se8", "space_group": "F-43m", "property": "magnetic moments under pressure", "method": {"name": "r²SCAN, from cells of slightly less and more volume with the shape and atoms relaxed, at 0 K", "program": "dft", "known_error": "In our tests of r²SCAN on three strongly magnetic metals, the net moment's fall with pressure was within 12% of the measured one in two of them, but three times too small in YFe₂, and in 29 crystals whose d ln m/d ln V was 1 or more, another meta-GGA found no magnetic order in half, and typically differed by a factor of two in the rest."}, "notes": ["The remaining notes are on the crystal's structure and ground state.", "Without a U, r²SCAN can turn an insulating sulfide or selenide with moments into a metal, as r²SCAN did GaV₄S₈ in our tests, though most such metals had no gap in HSE06 either.", "r²SCAN can give a metal moments that are too large, or that the real one lacks, and can choose the wrong order."], "values": {"log_moment_slope_with_log_volume": 0.54, "hydrostatic_bulk_modulus_GPa": 74.4}, "structure": {"cell": {"a": 10.555}, "sites": [["Cu", "4a", 0, 0, 0], ["Mg", "4c", 0.25, 0.25, 0.25], ["Cr", "16e", 0.6263, 0.6263, 0.6263], ["Se", "16e", 0.3872, 0.3872, 0.3872], ["Se", "16e", 0.8674, 0.8674, 0.8674]], "relaxed_in": "r²SCAN", "starting_structure": "a calculated one, made by putting other elements into a structure from the Materials Project or the Crystallography Open Database and relaxing it with the learned potential PET-OMat"}, "ground_state": {"method": "r²SCAN", "program": "dft", "energy_above_hull_meV_per_atom": 16, "magnetic_order": "ferromagnetic"}, "notes_on_the_results": {"notes": ["With 2% less and more volume (steps of 0.02 in ln V), and the shape and atoms relaxed, in the same magnetic order, the pressure changes by +1.56 and −1.42 GPa, which is a bulk modulus of 74.4 GPa.", "The integral of the spin density's size, which is 1.06 μB per atom, changes by −1.07% when squeezed and by +1.09% when stretched, so d ln m/d ln V is 0.54. The net moment changes by −0.001 and −0.001 μB per formula unit.", "The remaining notes are on the crystal's structure and ground state.", "The ground state's Fermi level lies about 0.3 eV below a gap of about 0.8 eV, with 1 hole between them for every 14 atoms."]}, "run_times": {"this_property": ["r²SCAN relaxation in a fixed cell, 3 runs (14 atoms, 7×7×7 k-mesh, spin-polarised): from 28 s (1 step) to 47 s (3 steps) on 16 vCPUs (AMD EPYC), summing to 1.8 min."]}}